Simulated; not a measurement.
{"formula": "Ti3Fe2Be", "space_group": "P4/mmm", "property": "plasma frequency and Fermi velocity", "method": {"name": "r²SCAN", "program": "The DFT code and BoltzTraP2 26.3.1", "known_error": "In our tests on 28 metals, its plasma frequencies missed the measured ones by 13% in the median and were mostly too high, most of all in the magnets Fe and FeSn, at 1.7 and 2.6 times the measured."}, "notes": ["BoltzTraP2 interpolated the bands from 1598 irreducible k-points. The sums over the Fermi surface are at 300 K, without spin–orbit coupling. The plasma frequency is Drude's, unscreened. All electrons are taken to have one mean free path λ, which isn't calculated. Correlations that make electrons heavier are left out.", "The remaining notes are on the crystal's structure and ground state.", "r²SCAN puts the magnetic metals Cr, Fe and Co too low in energy beside many of their compounds, so one that has been made can seem unstable, most of all where that element is among its competing phases."], "values": {"plasma_frequency_eV": 2.0, "rms_fermi_velocity_1e5_m_per_s": 3.71, "resistivity_times_mean_free_path_1e-16_ohm_m2": 49.2, "lowest_plasma_frequency_eV": 1.99, "highest_plasma_frequency_eV": 2.0, "resistivity_times_mean_free_path_along_best_axis_1e-16_ohm_m2": 46.9, "resistivity_times_mean_free_path_along_worst_axis_1e-16_ohm_m2": 50.5}, "structure": {"cell": {"a": 2.944, "c": 8.749}, "sites": [["Ti", "1a", 0, 0, 0], ["Ti", "2g", 0, 0, 0.3341], ["Fe", "2h", 0.5, 0.5, 0.1689], ["Be", "1d", 0.5, 0.5, 0.5]], "relaxed_in": "r²SCAN", "starting_structure": "a calculated one from the Alexandria database"}, "ground_state": {"method": "r²SCAN", "program": "dft", "energy_above_hull_meV_per_atom": 6, "magnetic_order": "none"}, "notes_on_the_results": {"notes": ["The plasma frequency is 2.00 eV in the ab plane and 1.99 along c, with a root mean square of 2.00. On their own k-mesh, these sums have 0.14 states per eV and atom at the Fermi level.", "The resistivity times λ is 50.5 × 10⁻¹⁶ Ω m² in the ab plane and 46.9 along c, with a harmonic mean of 49.2."]}, "run_times": {"this_property": ["r²SCAN single point with band energies, 5 runs (6 atoms, 588 k-points): from 13 s (bands at 105 k-points) to 19 s (bands at 320 k-points) on 4 vCPUs (Intel Xeon), summing to 79 s.", "r²SCAN single point with band energies, 2 runs (6 atoms, 588 k-points): 6 s (bands at 612 k-points) and 18 s (bands at 1,598 k-points) on 16 vCPUs (Intel Xeon).", "BoltzTraP2, band interpolation and Boltzmann transport, 4 runs (6 atoms, 6 bands): from 4 s (105 irreducible k-points) to 21 s (1,598 irreducible k-points) on 4 vCPUs (AMD EPYC), summing to 34 s.", "Together these used 14 vCPU-minutes."]}}